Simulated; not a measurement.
{"formula": "CsNp2Se6", "space_group": "C2/m", "property": "Bader charges", "method": {"name": "r²SCAN+rVV10, with Bader's analysis of the density", "program": "our DFT code", "known_error": "In our tests on over 100 crystals, our DFT code's and VASP's mean charges of an element differed by 0.01 e in the median, and by about 0.3 e at most, in perchlorates, where our DFT code's match a calculation with all the electrons."}, "notes": ["Sites are numbered by element in the order of the structure's list, and are given only where an element's atoms differ by 0.05 e or more.", "A Bader charge is not an oxidation state: in a salt it's usually smaller, and in an alloy it also counts how the atoms share the space.", "Our own script averages the atoms' charges, and gives any maximum of the density on a bond between two like atoms of a non-metal or metalloid to those atoms.", "Electrons between the atoms, as in an electride, count as an atom's unless the density has a maximum there.", "The values leave out spin–orbit coupling.", "The remaining notes are on the crystal's structure and ground state.", "A partly filled 5f shell has several states in r²SCAN, and a calculation can end in one that is up to 0.1 eV per atom above the lowest, with another gap and another ranking of the magnetic orders. An order of the 5f electrons can distort a crystal far more here than it really does: in our tests it strained a cubic one by 3.5%.", "The ground state's moments on neptunium are the spins alone, without the orbital moments that spin–orbit coupling brings. The real moments on neptunium, and their order, may be quite different, or they may vanish.", "r²SCAN puts the filled 5f levels of neptunium too high and the empty ones too low, which can close a gap, and then makes its magnetic order unreliable.", "r²SCAN+rVV10 can give a metal moments that are too large, or that the real one lacks, and can choose the wrong order."], "caution": "The crystal's structure or ground state is in some doubt; see the notes after the results.", "structure": {"cell": {"a": 23.76, "b": 4.179, "c": 5.623, "beta": 94.39}, "sites": [["Cs", "2a", 0, 0, 0], ["Np", "4i", 0.1894, 0, 0.2323], ["Se", "4i", 0.2255, 0, 0.739], ["Se", "4i", 0.3777, 0, 0.0288], ["Se", "4i", 0.3937, 0, 0.6144]], "relaxed_in": "r²SCAN+rVV10", "starting_structure": "a calculated one from the Materials Project"}, "values": {"mean_charges_e": {"Cs": 0.81, "Np": 1.83, "Se": -0.75}, "charges_of_unlike_sites_e": {"Se1": -1.04, "Se2": -0.58, "Se3": -0.62}, "mean_basin_volumes_Å3": {"Cs": 39.3, "Np": 20.2, "Se": 32.0}}, "ground_state": {"method": "r²SCAN+rVV10", "program": "our DFT code", "energy_above_hull_meV_per_atom": 16, "magnetic_order": "ferromagnetic", "kind_of_order_is_decided_in_this_method": false}, "notes_on_the_results": {"notes": ["The basins leave out 2% of the cell, where the density is under 0.001 electrons per bohr³.", "The remaining notes are on the crystal's structure and ground state.", "The crystal's relaxation began in space group Immm with 9 atoms in the primitive cell, and didn't keep that symmetry.", "The crystal lies 16 meV per atom above another structure of this formula, one built by analogy with a form of KNp₂Se₆, in space group Immm.", "The magnetic order is undecided, since an order that lay near or below parallel spins in rougher runs has no final run on this structure."]}, "run_times": {"this_property": ["Our DFT code, r²SCAN+rVV10 single point with Bader charges (18 atoms, 150 k-points, spin-polarised): 5.6 min on 16 vCPUs (Intel Xeon)."]}}